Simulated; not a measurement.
{"formula": "PdAu4In", "space_group": "C2/m", "property": "optical response and colour of a metal", "method": {"name": "r²SCAN", "program": "dft", "known_error": "In our tests on 21 metals, its reflectance near 633 nm missed the measured one by 4 percentage points in the median, but by 19 to 28 in copper, TiN and AuAl₂, and in an earlier test by 38 in VN."}, "notes": ["The spectrum is that of independent particles, without local fields or spin–orbit coupling. The free electrons' damping isn't calculated, but taken as 0.1 eV. The transitions between bands are smeared by 0.1 eV, and their lifetimes, which would smooth peaks and dips, are left out.", "A reflectance is a flat surface's at normal incidence, and the colour is that of its mirror reflection in daylight. They and ε are means over polarisations. The film is free-standing and has that mean ε, and the sunlight is AM1.5G. The sphere is far smaller than the wavelength, and a value for a range is a mean over photon energy.", "r²SCAN puts the filled d bands of Au too high, so any transitions from them begin too low, in a true metal by some tenths of an eV.", "The lowest plasmon is taken as the first energy at which ε₁ rises through zero with an ε₂ under 2, or under 5 if that zero is sharp."], "values": {"unscreened_plasma_energy_of_free_electrons_eV": 6.7, "least_unscreened_plasma_energy_over_polarisations_eV": 6.35, "polarisation_of_plasmon_and_onset": "in the direction in which the crystal conducts best", "lowest_plasmon_eV": null, "interband_onset_eV": null, "reflectance_percent": {"450 nm": 54, "550 nm": 57, "633 nm": 67, "650 nm": 68}, "permittivity_at_633_nm": {"ε1": -9.9, "ε2": 12}, "interband_ε2": {"0.5 eV": 51, "0.75 eV": 39, "1 eV": 27, "1.25 eV": 21, "1.5 eV": 15, "2 eV": 11, "3 eV": 9.7, "5 eV": 5.7}, "plasmonic_quality_−ε1/ε2_at_633_nm": 0.82, "colour_CIELAB": {"L*": 81, "a*": 5, "b*": 5, "C*": 7}, "sunlight_absorbed_by_an_opaque_piece_percent": 29, "daylight_through_a_10_nm_film_percent": 34, "width_of_hyperbolic_range_eV": 0.0, "absorption_of_a_small_sphere_in_water_um2_per_um3": {"400 to 700 nm": 22, "700 to 1350 nm": 3.8}, "mean_interband_ε2_from_800_to_2500_nm": 29}, "structure": {"cell": {"a": 9.467, "b": 4.169, "c": 5.734, "beta": 111.51}, "sites": [["Pd", "2a", 0, 0, 0], ["Au", "4i", 0.3343, 0, 0.6695], ["Au", "4i", 0.3351, 0, 0.1628], ["In", "2c", 0, 0, 0.5]], "relaxed_in": "r²SCAN", "starting_structure": "a calculated one from the Alexandria database"}, "ground_state": {"method": "r²SCAN", "program": "dft", "energy_above_hull_meV_per_atom": 20, "magnetic_order": "none"}, "notes_on_the_results": {"notes": ["The free electrons' plasma energy is 6.70 eV (7.3 at 14° from a, 6.4 along b and 6.4 at 36° from c). The plasmon is given for light polarised in the direction in which the crystal conducts best. That polarisation's ε₁ first rises through zero at 6.29 eV, but with an ε₂ of 4.5 that is too damped to count as a plasmon. With such a loss a zero counts only if its width is under a fifth of its energy, and this one's width is more than that energy. That polarisation has no plasmon up to 24 eV.", "For light polarised in the direction in which the crystal conducts best, the ε₂ of the transitions between bands is already over 1 at 0.3 eV, the lowest energy that is looked at, so no onset is given.", "At 633 nm, depending on the polarisation, the reflectance runs from 65 to 69%, a contrast of 5 points by the unrounded values.", "The absorption of a small sphere of it in water has no strong, clear peak between 0.5 and 5 eV, but rises to 76 μm² per μm³ by 5 eV. The sphere's plasmon needs ε₁ near −3.5 and a small ε₂.", "From 5.49 eV to 6.77 eV, ε₁ is negative for one polarisation and positive for another. But to count as hyperbolic it has to be larger in size than ε₂ in both, and no such range is 0.05 eV wide. Within that stretch it comes nearest at 6.00 eV, where ε is −0.42 + 4.7i at 15° from c and 0.24 + 5.0i along b."]}, "run_times": {"this_property": ["r²SCAN single point with independent-particle optics (6 atoms, 576 k-points, 92 bands, k·p interpolation between the k-points): 2.1 min on 4 vCPUs (AMD EPYC)."]}}